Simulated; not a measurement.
{"material": "amorphous SiO₂/largely crystalline HfO₂ with an oxide layer of 75% Mo and 25% Ti", "family": "dipole layers between amorphous silica and largely crystalline hafnia", "design": {"dopant": "Mo", "codopant": "Ti", "share": 25}, "added_cations_1e14_per_cm2": {"Mo": 5.44, "Ti": 1.81}, "method": "Learned potentials made this structure. NEP89 quenched the two films, and PET-MAD relaxed them, and then, with every mass set to 25 u, melted the middle of the stack at 5000 K, held it at 3200 K for 4.5 ps, cooled it to 1400 K in 9 ps and then to 100 K, and relaxed it. r²SCAN at 500 eV (PAW, Γ point, dipole correction) then relaxed it for up to 12 steps, towards 0.12 eV/Å. Atoms tagged 0 stayed where the potentials put them, and those tagged 2 moved as one body. The undoped stacks' and crystalline oxides' values were calculated beforehand in the DFT code, with the same PAW files. A threshold shift is the vacuum step of a blank, which is the same stack with a layer of HfO₂, less this stack's.", "check_against_measurements": "This method missed its check: for six elements, differences between mean shifts were 0.32 V off, where 0.25 was allowed and predicting no change gives 0.44. That supports a large change's direction, and not its size. The other quantities are unchecked. No measured shift was compared for Mo. Measured with Ti alone, in other stacks: about +0.25 V for 1 nm of its oxide (Maeng et al., Applied Physics Letters 96, 082905, 2010).", "limits": "There is no silicon channel, gate metal or fixed charge, and the layer was put at the interface by hand. The potentials have no explicit long-range electrostatics. PET-MAD's energies favour large dipoles more than r²SCAN's do, so it probably exaggerates differences between layers. The slab's free faces can set its gap. The melt's height is fixed by an assumed volume for each oxide, which the added thickness mostly repeats.", "note": "This is one small glass. Its step scatters from glass to glass by 0.6 to 1.2 V, depending on the layer, so only the mean of many is a prediction. A state's shares are as the DFT code divides it among the atoms, and another division would give other shares.", "zero_of_the_shifts": "The blank only adds HfO₂ to HfO₂, which should shift nothing, yet its vacuum step lies 0.26 ± 0.05 V from that of the stack with no layer, for an unknown cause. So the zero of these shifts is unsure by about that much, and those from the blank were mostly more negative than the measured ones.", "threshold_shift_of_all_cells_V": {"mean": -0.298, "standard_error": 0.073, "cells": 119, "mean_from_the_stack_with_no_layer": -0.015}, "r2SCAN": {"vacuum_step_hafnia_less_silica_eV": -0.511, "slab_gap_eV": 2.059, "highest_filled_state_shares": {"O": 0.95, "Si": 0.0, "Hf": 0.05, "Ti": 0.0, "Mo": 0.0}, "lowest_empty_state_shares": {"O": 0.38, "Si": 0.02, "Hf": 0.0, "Ti": 0.02, "Mo": 0.58}, "threshold_shift_V": -0.237, "largest_force_left_eV_per_angstrom": 0.529, "dopants": {"Mo": {"effective_coordination_number": 4.03, "oxygen_bond_angstrom": 1.787, "share_of_its_oxygens_on_Si": 0.12, "share_of_its_oxygens_on_Hf": 0.35}, "Ti": {"effective_coordination_number": 4.35, "oxygen_bond_angstrom": 1.854, "share_of_its_oxygens_on_Si": 0.11, "share_of_its_oxygens_on_Hf": 0.11}}, "Si_O_Si_bridges": 46, "oxygens_on_one_Si": 4, "O_O_bonds": 0}, "structure_from_the_learned_potentials": {"cell_angstrom": [10.5, 10.5, 30.0], "elements": "O Si Si O Si Si O O O O O O O O Si Si O Si O O Si O Si O O O O O O O O O Si Si Si Si O Si O O O O O O O O O Si Si Si O O Si O Si Si Si O O Si O Si O O O O O O O O Si O O O O Hf O Hf Hf O O Hf O O Hf O O O O O O O O O Hf O O O O Hf Hf O Hf Hf Hf O O Hf O Hf O O Hf Hf Hf O Hf O Hf Hf O Hf O O O O O O O O O O O O Hf O O Hf O O Hf Hf O O Ti O O O Mo O O O O O Mo Mo O Mo Ti O O O O O O O O Mo O O O Mo O O", "tags": "001111010100100111101010100001111000001110011111100001000101111000001001212112212111211222221112121212211222212222211212111111122121111222211212111111111111111111111111111111", "positions_angstrom": [[3.792, 8.636, 7.558], [7.759, 6.128, 5.825], [9.793, 1.271, 9.398], [5.714, 9.356, 12.161], [0.028, 8.748, 8.867], [2.191, 9.376, 10.915], [2.529, 9.743, 5.629], [3.979, 5.285, 9.749], [0.84, 8.974, 7.432], [9.634, 7.38, 8.873], [9.82, 1.981, 7.961], [0.315, 0.647, 5.941], [1.133, 8.536, 10.039], [5.934, 2.507, 5.535], [5.158, 8.145, 8.3], [6.039, 0.439, 11.832], [10.019, 1.464, 12.749], [3.194, 1.095, 8.985], [4.714, 1.357, 12.121], [5.305, 6.587, 7.917], [0.897, 1.286, 11.92], [7.894, 6.068, 7.436], [3.959, 5.402, 11.366], [7.062, 10.428, 5.489], [6.427, 3.108, 9.471], [6.581, 5.103, 5.377], [7.075, 1.338, 7.687], [5.059, 8.904, 5.252], [7.426, 7.683, 5.416], [5.201, 8.361, 9.864], [3.264, 8.442, 11.672], [6.32, 0.609, 10.227], [7.838, 3.545, 10.133], [0.003, 4.905, 5.964], [1.467, 10.311, 6.714], [2.9, 5.617, 5.758], [6.392, 8.9, 7.557], [5.436, 4.038, 5.842], [2.55, 5.795, 12.068], [5.042, 6.591, 11.795], [8.666, 2.148, 10.207], [0.161, 3.307, 5.811], [8.515, 2.015, 5.638], [7.4, 4.094, 11.61], [1.406, 10.258, 12.014], [0.595, 1.54, 10.332], [3.196, 2.34, 10.038], [8.632, 1.49, 13.585], [6.09, 1.591, 8.935], [7.073, 1.446, 6.069], [10.377, 5.223, 7.563], [4.625, 1.343, 8.266], [3.629, 8.592, 5.922], [8.679, 4.8, 9.54], [6.535, 8.962, 5.918], [9.963, 1.967, 6.341], [4.356, 5.309, 8.182], [2.141, 2.23, 12.388], [9.2, 5.596, 5.243], [3.582, 2.437, 11.627], [3.1, 10.292, 9.934], [4.846, 8.184, 11.423], [9.674, 10.139, 9.195], [1.372, 5.433, 5.29], [4.016, 4.548, 5.171], [2.956, 5.472, 7.384], [5.168, 4.098, 7.458], [2.117, 0.875, 7.788], [10.448, 5.732, 13.192], [3.246, 7.139, 5.351], [9.157, 5.873, 8.416], [7.341, 0.886, 12.756], [4.227, 7.288, 24.829], [6.064, 3.779, 19.176], [0.73, 10.103, 24.784], [5.975, 10.266, 20.699], [4.198, 0.937, 20.996], [0.729, 3.483, 23.294], [4.23, 8.734, 23.307], [9.462, 3.426, 19.353], [5.981, 4.898, 22.812], [2.494, 5.11, 20.726], [0.69, 9.014, 21.176], [7.863, 6.116, 13.713], [4.228, 3.482, 23.296], [3.692, 5.459, 16.8], [2.628, 3.702, 19.29], [5.981, 10.148, 22.822], [0.728, 4.848, 24.769], [7.727, 10.102, 24.783], [7.731, 4.849, 24.769], [2.479, 4.896, 22.813], [7.669, 3.757, 21.173], [4.192, 6.316, 20.937], [2.422, 10.371, 20.658], [7.726, 2.044, 24.825], [9.559, 8.878, 19.211], [7.726, 7.289, 24.827], [8.872, 0.831, 18.898], [5.978, 6.144, 24.399], [7.888, 7.696, 19.333], [4.227, 2.042, 24.827], [0.729, 8.736, 23.309], [0.911, 2.572, 19.224], [7.656, 2.386, 19.587], [2.48, 2.368, 23.012], [9.479, 7.622, 23.017], [7.729, 8.735, 23.308], [9.478, 10.148, 22.827], [5.9, 5.143, 20.719], [5.978, 7.621, 23.016], [2.478, 10.149, 22.824], [9.478, 6.143, 24.399], [9.477, 0.901, 24.408], [2.478, 6.144, 24.399], [2.566, 1.231, 19.07], [9.491, 5.005, 20.657], [0.729, 2.045, 24.824], [9.426, 10.309, 20.688], [5.978, 0.897, 24.406], [0.588, 1.033, 20.564], [0.715, 7.641, 19.494], [9.552, 6.37, 19.181], [2.41, 8.894, 19.285], [7.889, 2.447, 17.216], [4.003, 8.174, 17.246], [7.73, 1.017, 21.078], [9.478, 2.369, 23.013], [4.233, 10.1, 24.781], [0.785, 6.255, 20.97], [4.23, 4.848, 24.769], [5.425, 6.084, 18.78], [0.787, 3.735, 21.08], [7.591, 6.239, 20.7], [4.157, 7.745, 19.396], [9.479, 4.896, 22.811], [5.977, 2.369, 23.013], [7.727, 3.484, 23.294], [2.479, 7.622, 23.017], [4.304, 3.704, 21.152], [4.236, 2.327, 19.514], [2.478, 0.899, 24.407], [7.767, 8.97, 21.122], [0.729, 7.289, 24.828], [1.776, 6.397, 13.59], [0.828, 8.005, 13.486], [3.269, 7.296, 14.479], [8.312, 3.065, 13.979], [5.204, 4.627, 17.485], [2.452, 6.342, 18.976], [8.938, 0.891, 15.054], [4.21, 8.974, 21.118], [0.869, 7.184, 17.246], [0.12, 1.649, 17.305], [1.778, 5.694, 17.016], [9.613, 7.356, 13.329], [5.96, 8.462, 15.178], [8.952, 1.119, 16.976], [7.605, 8.461, 16.062], [8.006, 9.977, 16.945], [8.929, 8.214, 14.803], [5.965, 1.187, 19.214], [6.469, 4.763, 16.378], [4.229, 3.892, 11.88], [4.542, 2.973, 17.435], [5.995, 8.716, 19.292], [3.568, 10.02, 15.165], [7.31, 4.486, 13.393], [1.597, 5.448, 15.225], [7.611, 7.312, 17.351], [9.004, 7.959, 11.876], [4.163, 8.484, 15.518], [5.728, 4.351, 13.899], [0.876, 4.368, 17.64]]}, "structure_after_r2SCAN": {"cell_angstrom": [10.5, 10.5, 30.0], "elements": "O Si Si O Si Si O O O O O O O O Si Si O Si O O Si O Si O O O O O O O O O Si Si Si Si O Si O O O O O O O O O Si Si Si O O Si O Si Si Si O O Si O Si O O O O O O O O Si O O O O Hf O Hf Hf O O Hf O O Hf O O O O O O O O O Hf O O O O Hf Hf O Hf Hf Hf O O Hf O Hf O O Hf Hf Hf O Hf O Hf Hf O Hf O O O O O O O O O O O O Hf O O Hf O O Hf Hf O O Ti O O O Mo O O O O O Mo Mo O Mo Ti O O O O O O O O Mo O O O Mo O O", "tags": "001111010100100111101010100001111000001110011111100001000101111000001001212112212111211222221112121212211222212222211212111111122121111222211212111111111111111111111111111111", "positions_angstrom": [[3.792, 8.636, 7.558], [7.759, 6.128, 5.825], [9.777, 1.248, 9.391], [5.646, 9.277, 12.15], [0.005, 8.748, 8.85], [2.181, 9.336, 10.902], [2.529, 9.743, 5.629], [4.019, 5.195, 9.732], [0.84, 8.974, 7.432], [9.619, 7.379, 8.87], [9.82, 1.981, 7.961], [0.315, 0.647, 5.941], [1.088, 8.54, 10.032], [5.934, 2.507, 5.535], [5.158, 8.145, 8.3], [5.964, 0.346, 11.78], [9.976, 1.298, 12.771], [3.196, 1.066, 8.986], [4.641, 1.261, 12.09], [5.305, 6.587, 7.917], [0.863, 1.203, 11.943], [7.894, 6.068, 7.436], [3.908, 5.301, 11.332], [7.062, 10.428, 5.489], [6.426, 3.085, 9.53], [6.581, 5.103, 5.377], [7.075, 1.338, 7.687], [5.059, 8.904, 5.252], [7.426, 7.683, 5.416], [5.201, 8.294, 9.869], [3.215, 8.339, 11.615], [6.272, 0.542, 10.186], [7.855, 3.535, 10.158], [0.003, 4.905, 5.964], [1.467, 10.311, 6.714], [2.9, 5.617, 5.758], [6.392, 8.9, 7.557], [5.436, 4.038, 5.842], [2.391, 5.575, 11.822], [4.951, 6.499, 11.812], [8.662, 2.128, 10.203], [0.161, 3.307, 5.811], [8.515, 2.015, 5.638], [7.542, 4.087, 11.673], [1.44, 10.2, 12.042], [0.568, 1.451, 10.352], [3.151, 2.299, 10.045], [8.561, 1.216, 13.568], [6.088, 1.582, 8.94], [7.073, 1.446, 6.069], [10.377, 5.223, 7.563], [4.625, 1.343, 8.266], [3.629, 8.592, 5.922], [8.666, 4.788, 9.526], [6.535, 8.962, 5.918], [9.963, 1.967, 6.341], [4.356, 5.309, 8.182], [2.085, 2.192, 12.396], [9.2, 5.596, 5.243], [3.53, 2.373, 11.635], [3.099, 10.248, 9.917], [4.798, 8.091, 11.414], [9.629, 10.125, 9.152], [1.372, 5.433, 5.29], [4.016, 4.548, 5.171], [2.956, 5.472, 7.384], [5.168, 4.098, 7.458], [2.117, 0.875, 7.788], [10.134, 5.429, 13.02], [3.246, 7.139, 5.351], [9.157, 5.873, 8.416], [7.277, 0.815, 12.64], [3.693, 5.91, 24.644], [5.552, 2.475, 19.0], [0.195, 8.724, 24.599], [5.452, 8.959, 20.517], [3.689, -0.411, 20.793], [0.195, 2.105, 23.109], [3.695, 7.356, 23.122], [8.967, 2.222, 19.164], [5.447, 3.52, 22.627], [1.947, 3.728, 20.511], [0.152, 7.638, 20.976], [7.703, 5.866, 14.138], [3.694, 2.104, 23.111], [3.317, 4.256, 16.564], [1.951, 2.334, 19.054], [5.447, 8.769, 22.637], [0.194, 3.47, 24.584], [7.192, 8.724, 24.598], [7.197, 3.471, 24.584], [1.945, 3.518, 22.628], [7.145, 2.402, 20.988], [3.65, 4.945, 20.724], [1.923, 8.999, 20.509], [7.192, 0.666, 24.64], [9.001, 7.596, 19.01], [7.192, 5.911, 24.642], [8.623, -0.308, 18.768], [5.444, 4.766, 24.214], [7.347, 6.383, 19.165], [3.693, 0.664, 24.642], [0.195, 7.358, 23.124], [0.294, 1.127, 19.172], [7.151, 1.08, 19.399], [1.945, 0.99, 22.827], [8.945, 6.243, 22.832], [7.194, 7.357, 23.123], [8.943, 8.77, 22.642], [5.383, 3.796, 20.55], [5.444, 6.243, 22.831], [1.944, 8.771, 22.64], [8.944, 4.765, 24.214], [8.943, -0.477, 24.223], [1.944, 4.766, 24.214], [2.01, -0.151, 18.929], [8.962, 3.718, 20.484], [0.194, 0.666, 24.638], [8.913, 8.973, 20.519], [5.444, -0.481, 24.221], [0.115, -0.336, 20.565], [0.171, 6.344, 19.272], [8.998, 5.09, 18.985], [1.916, 7.539, 19.123], [7.395, 1.266, 17.17], [3.614, 6.954, 17.091], [7.208, -0.347, 20.852], [8.944, 0.991, 22.828], [3.698, 8.722, 24.596], [0.277, 4.899, 20.711], [3.696, 3.47, 24.584], [5.024, 4.814, 18.602], [0.24, 2.379, 20.95], [7.066, 4.902, 20.533], [3.66, 6.412, 19.239], [8.945, 3.518, 22.626], [5.443, 0.991, 22.828], [7.193, 2.105, 23.109], [1.945, 6.244, 22.832], [3.732, 2.345, 20.918], [3.659, 0.986, 19.288], [1.944, -0.479, 24.222], [7.258, 7.61, 20.931], [0.194, 5.91, 24.643], [1.557, 5.941, 13.382], [0.742, 7.666, 13.197], [3.036, 6.792, 14.246], [8.289, 2.773, 14.068], [4.743, 3.357, 17.309], [1.981, 5.011, 18.716], [8.684, 0.327, 14.875], [3.7, 7.613, 20.95], [0.412, 6.135, 17.101], [-0.24, 0.56, 17.128], [1.415, 4.714, 16.726], [9.51, 7.131, 13.27], [5.687, 7.703, 15.086], [8.581, 0.07, 16.787], [7.385, 7.366, 15.773], [7.707, 8.964, 16.654], [9.045, 7.786, 14.878], [5.447, -0.105, 19.026], [6.036, 3.435, 16.234], [4.214, 3.814, 11.891], [4.021, 1.724, 17.268], [5.478, 7.43, 19.107], [3.322, 9.278, 15.561], [7.358, 4.238, 13.486], [1.416, 4.853, 14.864], [7.254, 6.27, 17.075], [8.598, 7.758, 11.976], [3.91, 7.704, 15.533], [5.759, 3.956, 13.818], [0.459, 3.361, 17.0]]}, "run_times": ["melt and quench of 2 cells with the learned potential PET-MAD, 64 runs (174 atoms): 2,381 to 6,620 s each on 4 vCPUs (AMD EPYC, Intel Xeon).", "r²SCAN relaxation, 127 runs (174 atoms): 99 to 1,526 s each on 16 vCPUs (AMD EPYC, Intel Xeon).", "HSE06 single point, 4 runs (174 atoms): 614 to 946 s each on 16 vCPUs (AMD EPYC, Intel Xeon)."]}